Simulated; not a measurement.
{"formula": "CeIr2", "space_group": "Fd-3m", "property": "cell", "units": {"volume": "Å³ per atom", "a": "Å"}, "notes": ["A calculated cell leaves out zero-point and thermal expansion, unless its method names them.", "The starting structure is a calculated one from the Materials Project, with 6 atoms in the primitive cell.", "Each ground state has the lowest of a few collinear magnetic orders, which needn't be the real crystal's.", "A method without structure_from relaxed the crystal itself. Its time sums all of its runs on this crystal, with any search of magnetic orders. A method with structure_from starts from that ground state, whose runs its time leaves out, and so does one with relaxed_again_from, which then relaxes the crystal by its own method. Runs on elements and free atoms, which many crystals share, are mostly left out too. Machines differ, so like runs' times can differ severalfold. K-points are counted before symmetry."], "calculated": {"learned potentials": [{"method": "MACE-MPA-0 (a learned potential that was trained on PBE), at its own relaxed structure and not DFT's", "program": "UPET 0.3.1; MACE 0.3.16; ASE 3.30", "calculation": "a look by learned potentials", "values": {"volume": 18.54}, "vCPU_hours": 0.29, "longest_run": "The learned potentials MACE-MPA-0, PET-OMat and PET-OMATPES, relaxation in each (24 atoms): 41 s on 4 vCPUs (AMD EPYC)", "time_is_shared_with": ["PET-OMATPES", "PET-OMat"]}, {"method": "PET-OMat (a learned potential that was trained on PBE), at its own relaxed structure and not DFT's", "program": "UPET 0.3.1; MACE 0.3.16; ASE 3.30", "calculation": "a look by learned potentials", "values": {"volume": 18.4}, "vCPU_hours": 0.29, "longest_run": "The learned potentials MACE-MPA-0, PET-OMat and PET-OMATPES, relaxation in each (24 atoms): 41 s on 4 vCPUs (AMD EPYC)", "time_is_shared_with": ["PET-OMATPES", "MACE-MPA-0"]}, {"method": "PET-OMATPES (a learned potential that was trained on r²SCAN), at its own relaxed structure and not DFT's", "program": "UPET 0.3.1; MACE 0.3.16; ASE 3.30", "calculation": "a look by learned potentials", "values": {"volume": 18.23}, "vCPU_hours": 0.29, "longest_run": "The learned potentials MACE-MPA-0, PET-OMat and PET-OMATPES, relaxation in each (24 atoms): 41 s on 4 vCPUs (AMD EPYC)", "time_is_shared_with": ["PET-OMat", "MACE-MPA-0"]}], "the local density approximation": [{"method": "LDA", "program": "our DFT code", "values": {"volume": 17.45, "a": 7.482}, "magnetic_order": "none", "vCPU_hours": 1.3, "longest_run": "Our DFT code, LDA single point (12 atoms, 256 k-points, spin-polarised, light settings): 7.8 min on 4 vCPUs (Intel Xeon)"}], "GGAs": [{"method": "AM05", "program": "VASP 6.6.1", "values": {"volume": 17.66, "a": 7.511}, "magnetic_order": "none"}, {"method": "BLYP", "program": "our DFT code", "values": {"volume": 19.52, "a": 7.766}, "magnetic_order": "ferromagnetic, undecided", "vCPU_hours": 3.4, "longest_run": "Our DFT code, BLYP single point (12 atoms, 256 k-points, spin-polarised, light settings): 9.6 min on 4 vCPUs (Intel Xeon)"}, {"method": "PBE", "program": "VASP 6.6.1", "values": {"volume": 18.46, "a": 7.623}, "magnetic_order": "none"}, {"method": "PBE", "program": "our DFT code", "values": {"volume": 18.46, "a": 7.623}, "magnetic_order": "none", "vCPU_hours": 1.4, "longest_run": "Our DFT code, PBE single point (12 atoms, 256 k-points, spin-polarised, light settings): 8.2 min on 4 vCPUs (Intel Xeon)"}, {"method": "PBEsol", "program": "our DFT code", "values": {"volume": 17.77, "a": 7.527}, "magnetic_order": "none", "vCPU_hours": 1.1, "longest_run": "Our DFT code, PBEsol single point (12 atoms, 256 k-points, spin-polarised, light settings): 7.9 min on 4 vCPUs (Intel Xeon)"}, {"method": "PBEsol", "program": "VASP 6.6.1", "values": {"volume": 17.77, "a": 7.527}, "magnetic_order": "none"}, {"method": "revPBE", "program": "our DFT code", "values": {"volume": 18.68, "a": 7.653}, "magnetic_order": "none", "vCPU_hours": 2.1, "longest_run": "Our DFT code, revPBE single point (12 atoms, 256 k-points, spin-polarised, light settings): 8.8 min on 4 vCPUs (Intel Xeon)"}, {"method": "RPBE", "program": "our DFT code", "values": {"volume": 18.76, "a": 7.665}, "magnetic_order": "none", "vCPU_hours": 0.64, "longest_run": "Our DFT code, RPBE single point (12 atoms, 256 k-points, spin-polarised, light settings): 78 s on 4 vCPUs (AMD EPYC)"}], "GGAs with dispersion forces": [{"method": "BEEF-vdW", "program": "VASP 6.6.1", "values": {"volume": 18.73, "a": 7.66}, "magnetic_order": "none"}, {"method": "optB86b-vdW", "program": "VASP 6.6.1", "values": {"volume": 18.15, "a": 7.581}, "magnetic_order": "none"}, {"method": "optB88-vdW", "program": "VASP 6.6.1", "values": {"volume": 18.54, "a": 7.634}, "magnetic_order": "ferromagnetic, undecided"}, {"method": "PBE+D3", "program": "our DFT code", "values": {"volume": 17.93, "a": 7.55}, "magnetic_order": "none", "vCPU_hours": 0.52, "longest_run": "Our DFT code, PBE+D3 single point (12 atoms, 256 k-points, spin-polarised, light settings): 69 s on 4 vCPUs (AMD EPYC)"}, {"method": "rev-vdW-DF2", "program": "VASP 6.6.1", "values": {"volume": 18.18, "a": 7.585}, "magnetic_order": "none"}, {"method": "revPBE+D3", "program": "our DFT code", "values": {"volume": 17.71, "a": 7.518}, "magnetic_order": "none", "vCPU_hours": 0.56, "longest_run": "Our DFT code, revPBE+D3 single point (12 atoms, 256 k-points, spin-polarised, light settings): 71 s on 4 vCPUs (Intel Xeon)"}, {"method": "rVV10", "program": "VASP 6.6.1", "values": {"volume": 19.11, "a": 7.712}, "magnetic_order": "none"}, {"method": "vdW-DF-cx", "program": "VASP 6.6.1", "values": {"volume": 17.89, "a": 7.544}, "magnetic_order": "none"}, {"method": "vdW-DF2", "program": "VASP 6.6.1", "values": {"volume": 20.25, "a": 7.862}, "magnetic_order": "none"}, {"method": "vdW-DF3-opt2", "program": "VASP 6.6.1", "values": {"volume": 18.13, "a": 7.578}, "magnetic_order": "none"}], "meta-GGAs": [{"method": "MS2", "program": "VASP 6.6.1", "values": {"volume": 17.67, "a": 7.514}, "magnetic_order": "none"}, {"method": "OFR2", "program": "VASP 6.6.1", "values": {"volume": 17.88, "a": 7.543}, "magnetic_order": "none"}, {"method": "revTPSS", "program": "VASP 6.6.1", "values": {"volume": 17.78, "a": 7.529}, "magnetic_order": "none"}, {"method": "r²SCAN", "program": "our DFT code", "values": {"volume": 18.18, "a": 7.584}, "magnetic_order": "ferromagnetic, undecided", "vCPU_hours": 1.2, "longest_run": "Our DFT code, r²SCAN single point (6 atoms, 7×7×7 k-mesh, spin-polarised, light settings): 3.2 min on 4 vCPUs (Intel Xeon)"}, {"method": "r²SCAN", "program": "VASP 6.6.1", "values": {"volume": 18.16, "a": 7.583}, "magnetic_order": "ferromagnetic"}, {"method": "r²SCAN+D3", "program": "our DFT code", "values": {"volume": 17.93, "a": 7.55}, "magnetic_order": "ferromagnetic, undecided", "vCPU_hours": 0.74, "longest_run": "Our DFT code, r²SCAN+D3 single point (12 atoms, 256 k-points, spin-polarised, light settings): 71 s on 4 vCPUs (AMD EPYC)"}, {"method": "r²SCAN+D4", "program": "our DFT code", "values": {"volume": 18.01, "a": 7.561}, "magnetic_order": "ferromagnetic, undecided", "vCPU_hours": 1.4, "longest_run": "Our DFT code, r²SCAN+D4 single point with band energies (6 atoms, 9×9×9 k-mesh, bands at 72 k-points, spin-polarised): 4.5 min on 4 vCPUs (Intel Xeon)"}, {"method": "r²SCAN+rVV10", "program": "our DFT code", "values": {"volume": 17.97, "a": 7.555}, "magnetic_order": "ferromagnetic, undecided", "vCPU_hours": 1.5, "longest_run": "Our DFT code, r²SCAN+rVV10 single point with density of states (6 atoms, 6×6×6 k-mesh, 12×12×12 k-mesh for the density of states, spin-polarised): 5.0 min on 4 vCPUs (Intel Xeon)"}, {"method": "r²SCAN-L", "program": "VASP 6.6.1", "values": {"volume": 18.53, "a": 7.633}, "magnetic_order": "none"}, {"method": "SCAN", "program": "VASP 6.6.1", "values": {"volume": 17.77, "a": 7.528}, "magnetic_order": "ferromagnetic"}], "hybrid functionals": [{"method": "B3LYP", "program": "our DFT code", "values": {"volume": 19.48, "a": 7.761}, "magnetic_order": "ferromagnetic", "vCPU_hours": 2.7, "longest_run": "Our DFT code, r²SCAN single point (6 atoms, 7×7×7 k-mesh, spin-polarised, light settings): 3.2 min on 4 vCPUs (Intel Xeon)"}, {"method": "HSE06", "program": "our DFT code", "values": {"volume": 18.52, "a": 7.632}, "magnetic_order": "ferromagnetic", "vCPU_hours": 3.1, "longest_run": "Our DFT code, r²SCAN single point (6 atoms, 9×9×9 k-mesh, spin-polarised): 4.0 min on 4 vCPUs (Intel Xeon)"}, {"method": "HSE06+D3", "program": "our DFT code", "values": {"volume": 17.1, "a": 7.432}, "magnetic_order": "none", "vCPU_hours": 4.2, "longest_run": "Our DFT code, HSE06+D3 relaxation (6 atoms, 5×5×5 k-mesh, spin-polarised, 5 steps): 5.2 min on 16 vCPUs (Intel Xeon)"}, {"method": "HSEsol", "program": "our DFT code", "values": {"volume": 18.09, "a": 7.573}, "magnetic_order": "ferromagnetic", "vCPU_hours": 2.6, "longest_run": "Our DFT code, r²SCAN single point (6 atoms, 7×7×7 k-mesh, spin-polarised, light settings): 3.2 min on 4 vCPUs (Intel Xeon)"}, {"method": "PBE0", "program": "our DFT code", "values": {"volume": 18.55, "a": 7.636}, "magnetic_order": "ferromagnetic", "vCPU_hours": 3.3, "longest_run": "Our DFT code, r²SCAN single point (6 atoms, 9×9×9 k-mesh, spin-polarised): 4.1 min on 4 vCPUs (Intel Xeon)"}, {"method": "r²SCAN0", "program": "our DFT code", "values": {"volume": 18.44, "a": 7.621}, "magnetic_order": "ferromagnetic", "vCPU_hours": 2.8, "longest_run": "Our DFT code, r²SCAN single point (6 atoms, 7×7×7 k-mesh, spin-polarised, light settings): 3.2 min on 4 vCPUs (Intel Xeon)"}, {"method": "r²SCANh", "program": "our DFT code", "values": {"volume": 18.54, "a": 7.634}, "magnetic_order": "ferromagnetic", "vCPU_hours": 2.7, "longest_run": "Our DFT code, r²SCAN single point (6 atoms, 7×7×7 k-mesh, spin-polarised, light settings): 3.2 min on 4 vCPUs (Intel Xeon)"}]}, "without_a_value": [{"methods": ["LAK in VASP"], "why": "It gave no result. The electrons settled in another state when the bands were calculated."}, {"methods": ["r²SCAN in ABINIT"], "why": "Our set-up doesn't run it."}]}